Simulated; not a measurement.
{"formula": "Y3Co2Al7", "space_group": "R-3m", "property": "relaxed structure and formation energy", "method": {"name": "r²SCAN", "program": "dft", "known_error": "On magnetic metals in our tests, it missed measured formation enthalpies by 0.08 eV per atom and volumes by 2% on average. Its competing phases and elements may have used any of our builds. Put on one zero, their energies agreed within 0.13 meV per atom in nine of ten, but about one magnetic run in fifty ended in another state."}, "notes": ["A learned potential took the relaxation's first steps, and DFT finished it. No distortion of lower symmetry was looked for, except any that an order of spins or orbitals brings, so the crystal may be unstable against one.", "The hull is built from a list of measured and predicted phases of these elements, in the same method. Most of those were relaxed by a learned potential and then loosely by DFT, which in a few left the potential's cell as it was.", "In our tests the cohesive energies of 22 transition metals missed by 0.4 eV per atom on average, and a compound carries its elements' errors in proportion.", "The states at the Fermi level are averaged over about 0.1 eV.", "A label such as Y1 counts that element's sites, in the structure's order.", "The formation energy is relative to hcp Y (ferromagnetic in r²SCAN, unlike the real metal; the moments lower that metal by about 40 meV per Y atom), ferromagnetic fcc Co (lower in r²SCAN than its usual form) and fcc Al.", "Our list of phases has no other structure of this formula, so none was compared.", "r²SCAN puts the magnetic metals Cr, Fe and Co too low in energy beside many of their compounds, so one that has been made can seem unstable, most of all where that element is among its competing phases. In our tests, the formation energies of CoSb, Co₂P, Zr₂Co, HfCo₂, FeGe, FeSi and Cr₃Si lay about 0.1 to 0.2 eV per atom above measured ones, but those of Pt's alloys with Cr or Fe (CrPt₃, FePt, FePt₃ and Fe₃Pt) lay about as far below.", "r²SCAN can give a metal moments that are too large, or that the real one lacks, and can choose the wrong order."], "caution": "Some of these results are doubtful; see the notes after them.", "structure": {"cell": {"a": 5.437, "c": 25.415}, "sites": [["Y", "3a", 0, 0, 0], ["Y", "6c", 0, 0, 0.1444], ["Co", "6c", 0, 0, 0.3347], ["Al", "3b", 0, 0, 0.5], ["Al", "18h", 0.1646, 0.8354, 0.2581]], "relaxed_in": "r²SCAN", "before_relaxation": {"source": "a calculated one from the Open Quantum Materials Database", "space_group": "R-3m", "cell": {"a": 5.458, "c": 25.401}, "sites": [["Y", "3a", 0, 0, 0], ["Y", "6c", 0, 0, 0.1454], ["Co", "6c", 0, 0, 0.3352], ["Al", "3b", 0, 0, 0.5], ["Al", "18h", 0.1645, 0.8355, 0.2597]]}}, "values": {"formation_energy_eV_per_atom": -0.496, "energy_above_hull_meV_per_atom": 54, "cohesive_energy_eV_per_atom": 4.41, "band_gap_eV": 0.0, "states_at_fermi_level_per_eV_per_atom": 0.58, "unenhanced_sommerfeld_coefficient_mJ_per_K2_per_mol_of_atoms": 1.36, "density_g_per_cm3": 4.39, "volume_Å3_per_atom": 18.08, "magnetic_order": "ferromagnetic", "kind_of_order_is_decided_in_this_method": false, "net_moment_μB_per_formula_unit": 2.45, "dimensions_of_bonding": 3, "is_polar": false, "nearest_neighbours_Å": {"Co–Al": 2.46, "Al–Al": 2.69, "Y–Co": 3.14, "Y–Al": 3.19}, "neighbours": {"Y1": "6 Co at 3.14 Å, 12 Al at 3.32 Å and 2 Y at 3.67 Å", "Y2": "12 Al (3 at 3.19, 6 at 3.24 and 3 at 3.28 Å) and 4 Y (3 at 3.34 and 1 at 3.67 Å)", "Co": "6 Al (3 at 2.46 and 3 at 2.49 Å), 3 Y at 3.14 Å and 3 Co at 3.14 Å", "Al1": "6 Al at 2.81 Å and 6 Y at 3.19 Å [icosahedron]", "Al2": "2 Co at 2.46 and 2.49 Å, 5 Al (2 at 2.69, 2 at 2.75 and 1 at 2.81 Å) and 5 Y (2 at 3.24, 1 at 3.28 and 2 at 3.32 Å) [icosahedron]"}, "lowest_mixture_of_other_formulas": [{"formula": "YAl2", "space_group": "Fd-3m", "share_of_atoms": 0.5, "formation_energy_eV_per_atom": -0.581, "structure_is_from": "the Materials Project"}, {"formula": "CoAl", "space_group": "Pm-3m", "share_of_atoms": 0.333, "formation_energy_eV_per_atom": -0.537, "structure_is_from": "the Materials Project"}, {"formula": "YAl", "space_group": "Pbcm", "share_of_atoms": 0.167, "formation_energy_eV_per_atom": -0.479, "structure_is_by_analogy": true}], "energy_above_that_mixture_meV_per_atom": 54}, "notes_on_the_results": {"notes": ["The magnetic order is undecided, since an order that lay near or below parallel spins in rougher runs has no final run on this structure.", "A distortion to a lower symmetry shifts atoms by up to 0.10 Å, which is averaged out in the structure that is given."]}, "run_times": {"relaxation_and_ground_state": ["The learned potential PET-OMat, first guess at the structure, which DFT may not use (12 atoms): 14 s on 4 vCPUs (Intel Xeon).", "r²SCAN single point, 5 runs (12 atoms, spin-polarised): from 15 s (49 k-points) to 56 s (196 k-points, light settings) on 4 vCPUs (AMD EPYC), summing to 2.5 min.", "r²SCAN single point, 5 runs (spin-polarised): from 12 s (24 atoms, 98 k-points, light settings) to 4.0 min (24 atoms, 225 k-points) on 16 vCPUs (AMD EPYC), summing to 5.2 min.", "r²SCAN relaxation (12 atoms, 196 k-points, spin-polarised, 7 steps): 69 s on 16 vCPUs (AMD EPYC).", "r²SCAN relaxation (24 atoms, 96 k-points, spin-polarised, 5 steps): 4.6 min on 32 vCPUs (AMD EPYC).", "r²SCAN single point (12 atoms, 196 k-points, light settings): 7 s on 4 vCPUs (AMD EPYC).", "r²SCAN single point, 12 runs (spin-polarised): from 17 s (24 atoms, 100 k-points, light settings) to 1.7 min (48 atoms, 128 k-points) on 16 vCPUs (AMD EPYC), summing to 9.8 min.", "r²SCAN relaxation, 3 runs (spin-polarised): from 41 s (24 atoms, 96 k-points, 5 steps) to 2.6 min (48 atoms, 48 k-points, 7 steps) on 16 vCPUs (AMD EPYC), summing to 4.7 min.", "r²SCAN single point with band energies (24 atoms, 224 k-points, bands at 180 k-points, spin-polarised): 71 s on 16 vCPUs (AMD EPYC).", "Together these used 8.5 vCPU-hours."]}}